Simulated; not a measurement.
{"formula": "La3Cu4P4O2", "space_group": "I4/mmm", "property": "electron–phonon coupling and superconductivity", "method": {"name": "An attempt at harmonic phonons and their coupling to the electrons by linear response in r²SCAN, without spin–orbit coupling, and then at the isotropic Eliashberg equations, with an assumed μ* of 0.13, the conventional value (arXiv:cond-mat/9604124), which we take at the phonons' root mean square energy", "program": "dft"}, "notes": ["The DFT code relaxed the crystal again in r²SCAN, where its volume is the same. Linear response gave its harmonic phonons and their coupling to the electrons, on a mesh that stands for a supercell 12 Å wide. The electrons' smearing of 0.4 eV, with which the phonons were calculated, can hide a weak charge-density wave. For the sums over the Fermi surface, the phonons and their coupling were interpolated onto a much denser mesh."], "caution": "Some of these results are doubtful; see the notes after them.", "structure": {"cell": {"a": 4.042, "c": 26.889}, "sites": [["La", "2a", 0, 0, 0], ["La", "4e", 0, 0, 0.296], ["Cu", "8g", 0, 0.5, 0.0934], ["P", "4e", 0, 0, 0.1369], ["P", "4e", 0, 0, 0.4581], ["O", "4d", 0, 0.5, 0.25]], "relaxed_in": "r²SCAN", "starting_structure": "a calculated one from the Materials Project"}, "values": {"electron_phonon_coupling_lambda": null, "superconducting_temperature_K": null}, "ground_state": {"method": "r²SCAN", "program": "dft", "energy_above_hull_meV_per_atom": 0, "magnetic_order": "none"}, "notes_on_the_results": {"notes": ["No value is given. Its Fermi surface has features that are too fine for the mesh. There were 2 runs, in which the phonons' mesh, the k-points and the Fermi surface's mesh stood for supercells of the following widths. At 12, 36 and 97 Å, the Fermi surface wasn't well resolved, and λ was 0.76. At 12, 36 and 146 Å, the same happened. No larger mesh was tried, by our limits on a calculation's memory and time.", "The run's numbers follow all the same. They may be far off.", "Coupling: λ = 0.76, with 0.31 states per eV per atom at r²SCAN's Fermi level. The density of states is averaged over much less than 0.1 eV, and a mean over that range differs from it. The phonons that couple have a logarithmic mean of 16.3 meV and a root mean square of 22.0 meV, so λ⟨ω²⟩ = 368 meV². That product goes inversely as the mass of the atoms that move, so it weighs light atoms most, and compares the strength of scattering only between crystals of like masses. The highest phonon is 65.8 meV.", "Phonons under 14.8 meV give half of λ. By wavevector, the 16% of the zone that couples most strongly gives half. The three lowest of the 39 branches give 11%. By the atoms that move, La gives 0.13, Cu gives 0.37, P gives 0.22 and O gives 0.03.", "Transition: the isotropic Eliashberg equations give 5.7 K with an assumed repulsion of μ* = 0.13 at the phonons' root mean square energy, 7.5 K with 0.10 and 4.2 K with 0.16. McMillan's formula gives 6.3 K, and Allen and Dynes's 6.5 K.", "The anisotropic equations, which let the gap vary over the Fermi surface as it can in a clean crystal, and follow the density of states away from the Fermi level, give 4.7 K. At a quarter of that temperature, the middle 90% of the states at the Fermi level have gaps of 0.61 to 0.96 meV, a spread of 50% of their mean.", "The coupling makes the electrons 1 + λ = 1.76 times as heavy, and with that their heat capacity over the temperature is γ = 16.86 mJ/(mol K²) per formula unit. The bands alone give a plasma energy of E = 2.7 eV and a Fermi speed of v = 0.39 × 10⁶ m/s, in the mean over directions. Without defects, the London penetration depth is then ħc√(1 + λ)/E = 97 nm. Mitrović's fit gives a superconducting gap of Δ = 0.898 meV for the isotropic transition, and so a coherence length of ħv/(πΔ(1 + λ)) = 51.3 nm.", "With an eighth of the points on the mesh for the Fermi surface, λ comes out within 1%, and the transition 0.2 K higher. The density of states on the mesh for the Fermi surface is 89% above the converged one, so λ is probably about as much too high. The figure that is given for the states at the Fermi level is the converged one, and not the mesh's. These numbers are from the run at 12, 36 and 146 Å. The phonons were calculated directly at none of the wavevectors that would double the primitive cell, so an instability there could be missed."], "on_the_method": {"known_error": "In our tests on 39 superconductors it gave 0.3 to 5.5 times the measured transition temperature, and typically 1.3 times, on 20 its λ was typically 1.5 times the value inferred from experiment, and a few metals that hardly superconduct, or don't, got transitions of up to 12 K. Those runs had passed the checks that this one failed."}}, "run_times": {"this_property": ["r²SCAN single point, 2 runs (13 atoms): 10 s (49 k-points) and 20 s (400 k-points) on 4 vCPUs (Intel Xeon).", "r²SCAN relaxation (13 atoms, 243 k-points, 2 steps): 8 s on 16 vCPUs (AMD EPYC).", "r²SCAN DFPT electron–phonon coupling with its ground state, Boltzmann resistivity and Eliashberg equations, 2 runs (13 atoms, 243 k-points, 9-point q-mesh): 56 min (15,552-point fine k- and q-mesh) and 59 min (4,608-point fine k- and q-mesh) on 60 vCPUs (AMD EPYC).", "Together these used 115 vCPU-hours."]}}